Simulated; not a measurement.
{"formula": "Ca3SeS2", "space_group": "P-3m1", "property": "point defect", "of": {"defect": "S on Se's site"}, "method": {"name": "HSE06 supercell at one k-point, with the atoms held where r²SCAN left them after a search in PBEsol, and corrected for its size", "program": "VASP 6.6.1, with our DFT code for the band gap and the permittivities, and pydefect 0.10.1 for the correction"}, "notes": ["Charges from +2 to −2 were calculated, in a supercell of 54 atoms whose images lie 12.2 Å apart. There, at one mean-value k-point, away from Γ, VASP relaxed 16 defect structures with PBEsol, and then, with r²SCAN, the best at each charge that the defect held. A relaxation stops, often at its first step in the second functional, once it is predicted to gain under 4 meV more in the first or 8 meV in the second, and that gain is counted. One that runs out of steps may have up to 50 meV left. The size correction (after Kumagai and Oba) uses a static permittivity of 10.9 to 11.0 by axis.", "VASP then ran HSE06 on one of the defect's structures and on the perfect cell, with the atoms held. Those are the states that were stable in r²SCAN or might become so, and the hybrid hasn't tested any other charge. The valence-band top is the perfect cell's highest level, moved by r²SCAN's step from its k-point to the true top, and the gap of 3.1 eV is HSE06's by our DFT code.", "An electron that might trap itself beside it wasn't sought. Only the nearest neighbours are listed, so longer bonds may be left out.", "The remaining notes are on the crystal's structure and ground state.", "The gap in r²SCAN is typically 20 to 30% too narrow, by our tests."], "caution": "Some of these results are doubtful; see the notes after them.", "structure": {"cell": {"a": 4.083, "c": 10.008}, "sites": [["Ca", "1a", 0, 0, 0], ["Ca", "2d", "1/3", "2/3", 0.3255], ["Se", "1b", 0, 0, 0.5], ["S", "2d", "1/3", "2/3", 0.8372]], "relaxed_in": "r²SCAN", "starting_structure": "a calculated one from the Open Quantum Materials Database"}, "values": {"host_band_gap_eV": 3.11, "stable_charges": [0], "transition_levels": []}, "ground_state": {"method": "r²SCAN", "program": "our DFT code", "energy_above_hull_meV_per_atom": 7, "magnetic_order": "none"}, "notes_on_the_results": {"notes": ["The defect is neutral at every Fermi level, with no level found in the gap. No positive state was found to be stable in the gap. No negative state was found to be stable in the gap.", "Counting from the valence-band top, the study from r²SCAN's energies, in the same gap, has no level in the gap.", "At a charge of 0, it has 6 Ca at 2.88 Å, where Se had 6 Ca at 2.93 Å.", "HSE06 often makes so wide a gap too narrow, by a few tenths of an eV or, in the widest, by over 2 eV, so levels may lie further from one edge or both than is given, and one just inside the true gap may be missed."], "on_the_method": {"known_error": "This sort of defect wasn't checked systematically, but donors' levels deeper than 0.1 eV were 0.3 eV from measured ones on average, and anion vacancies' 0.5 eV."}}, "run_times": {"this_property": ["Our DFT code, r²SCAN single point (6 atoms, 72 k-points): 5 s on 4 vCPUs (Intel Xeon).", "Our DFT code, HSE06 single point (6 atoms, 72 k-points): 17 s on 16 vCPUs (AMD EPYC).", "Our DFT code, r²SCAN single point with band energies (6 atoms, 144 k-points, bands at 4 k-points): 5 s on 4 vCPUs (Intel Xeon).", "Our DFT code, r²SCAN DFPT Γ-point phonons, permittivity and Born charges with their ground state (6 atoms, 72 k-points, further k-points of its own for the field's response): 41 s on 4 vCPUs (Intel Xeon).", "pydefect, finite-size charge corrections, 17 runs: 2 to 3 s each on 4 vCPUs, summing to 38 s.", "Its runs, timed or not, include those on the perfect crystal, and the semilocal search for the defect's structures."]}}